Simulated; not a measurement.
{"material": "amorphous Al₂Zn₂O₅ on GaN", "family": "amorphous insulators on GaN and silicon carbide", "design": {"channel": "GaN", "host": "Zn", "guest": "Al", "share": 0.5, "nitrogen": 0}, "what": "one periodic stack of amorphous Al₂Zn₂O₅ and GaN(0001), with two interfaces", "formula": "Al30Ga120Zn30H18N120O84", "method": "Quenched from the melt with the learned potential PET-MAD, and partly relaxed in r²SCAN with the channel's inner planes held. The barriers use this stack's line-up, HSE06 edges for the channel, and dielectric-dependent PBE0 edges for the vibrating glass. The channel is two mirrored halves, whose backs are capped with hydrogen and face each other across a gap.", "check_against_measurements": {"summary": "Barriers for holes were compared with 18 photoemission values from three groups, mostly of simple oxides on GaN. A change of insulator within one group's values was 0.63 eV off, against 1.03 eV for predicting no change, but among the metal oxides alone it was hardly better than predicting no change. Barriers for electrons failed the same check (1.6 eV off, no better than no change), and oxynitrides, the interface's own dipole and the other properties are unchecked.", "properties": {"barrier for holes": {"bar": "missed, with an error in a change of 0.63 eV, where 0.5 was allowed and predicting no change gives 1.03", "least_change_taken_as_resolved": "0.65 eV"}}, "failed": {"barrier for electrons": "an error in a change of 1.63 eV, against a bar of 0.50 and 1.60 for predicting no change"}}, "known_limit": "Against 12 measured cases on GaN and SiC, ten of this method's conduction edges were within about 0.8 eV, as often high as low. MgO's was about 3 eV too low, and that of an oxide of Al and Ti 1.5 eV too high. So a change in the barrier for electrons between insulators was no better than predicting none.", "caveats": ["By our own rule, a cell is partly crystallised if its cations' strongest Bragg peak is over half a perfect crystal's. Glassy ones have 0.15 to 0.4 of it, and some lie between.", "The hybrid's gaps of these glasses can miss those of real films by about 2 eV either way. Silica's is 9.9 eV against a measured 8.9 (Afanas'ev and Stesmans, 2000), and MgO's barriers on GaN are 2.3 eV for holes and 0.1 for electrons, against a measured 1.2 and 2.8 (Supardan and colleagues, 2019)."], "against_photoemission": "This very pair wasn't compared. In the check's Al₂O₃ on GaN, the insulator's conduction edge over the channel's valence edge is 0.13 eV above the median of 3 series of measurements (whose values span 0.8 eV), and the barrier for holes is within 0.1 eV of the median of 2 series of measurements (whose values span 0.8 eV). In the check's Al₀.₆₄Ti₀.₃₆O₁.₆₈ on GaN, the insulator's conduction edge over the channel's valence edge is 1.55 eV above one group's measured value, and the barrier for holes is 0.66 eV above one group's measured value. In the check's ZnO on GaN, the barrier for holes is 0.71 eV below one group's measured value. This design may miss by another amount.", "quench_ps": 13.8, "partly_crystallised": false, "strongest_bragg_peak_of_the_cations": 0.216, "barriers_ev": {"electrons": 0.96, "holes": 1.184}, "r2scan_gap_at_one_k_point_ev": 2.024, "largest_force_left_ev_angstrom": 0.127, "structure_from_learned_potential": {"lattice_angstrom": [[9.567, 5.524, 0.0], [-9.567, 5.524, 0.0], [0.0, 0.0, 48.376]], "sites_fractional": [["Ga", 0.0032, 0.503, 0.5791], ["Ga", 0.1723, 0.8388, 0.5782], ["Ga", 0.0018, 0.0063, 0.5796], ["Ga", 0.1681, 0.3346, 0.5796], ["Ga", 0.3332, 0.6672, 0.5792], ["Ga", 0.3326, 0.169, 0.5803], ["Ga", 0.5024, 0.5039, 0.5816], ["Ga", 0.6691, 0.8349, 0.5785], ["Ga", 0.5066, 0.0088, 0.5823], ["Ga", 0.6705, 0.3379, 0.5797], ["Ga", 0.8389, 0.6704, 0.5791], ["Ga", 0.8339, 0.1683, 0.5793], ["N", 0.1688, 0.6693, 0.5656], ["N", 0.3402, 0.006, 0.5671], ["N", 0.168, 0.1697, 0.5661], ["N", 0.3362, 0.5004, 0.5665], ["N", 0.5009, 0.8384, 0.5679], ["N", 0.5014, 0.3364, 0.568], ["N", 0.6697, 0.6675, 0.5668], ["N", 0.8343, 0.0028, 0.5659], ["N", 0.6692, 0.1707, 0.5666], ["N", 0.8369, 0.5023, 0.566], ["N", 0.0034, 0.8401, 0.5667], ["N", 0.0006, 0.3347, 0.567], ["Ga", 0.167, 0.6668, 0.5258], ["Ga", 0.3351, 0.0013, 0.5266], ["Ga", 0.1669, 0.167, 0.5261], ["Ga", 0.3341, 0.4998, 0.5264], ["Ga", 0.4998, 0.8346, 0.5268], ["Ga", 0.5, 0.334, 0.527], ["Ga", 0.6667, 0.6661, 0.5264], ["Ga", 0.8337, 0.0005, 0.5259], ["Ga", 0.6665, 0.1667, 0.5264], ["Ga", 0.8338, 0.5, 0.526], ["Ga", 0.0002, 0.8344, 0.5262], ["Ga", 0.0001, 0.3334, 0.5263], ["N", 0.0, 0.5, 0.5131], ["N", 0.1667, 0.8333, 0.5131], ["N", 0.0, 0.0, 0.5131], ["N", 0.1667, 0.3333, 0.5131], ["N", 0.3333, 0.6667, 0.5131], ["N", 0.3333, 0.1667, 0.5131], ["N", 0.5, 0.5, 0.5131], ["N", 0.6667, 0.8333, 0.5131], ["N", 0.5, 0.0, 0.5131], ["N", 0.6667, 0.3333, 0.5131], ["N", 0.8333, 0.6667, 0.5131], ["N", 0.8333, 0.1667, 0.5131], ["Ga", 0.0, 0.5, 0.4726], ["Ga", 0.1667, 0.8333, 0.4726], ["Ga", 0.0, 0.0, 0.4726], ["Ga", 0.1667, 0.3333, 0.4726], ["Ga", 0.3333, 0.6667, 0.4726], ["Ga", 0.3333, 0.1667, 0.4726], ["Ga", 0.5, 0.5, 0.4726], ["Ga", 0.6667, 0.8333, 0.4726], ["Ga", 0.5, 0.0, 0.4726], ["Ga", 0.6667, 0.3333, 0.4726], ["Ga", 0.8333, 0.6667, 0.4726], ["Ga", 0.8333, 0.1667, 0.4726], ["N", 0.1667, 0.6667, 0.4594], ["N", 0.3333, 1.0, 0.4594], ["N", 0.1667, 0.1667, 0.4594], ["N", 0.3333, 0.5, 0.4594], ["N", 0.5, 0.8333, 0.4594], ["N", 0.5, 0.3333, 0.4594], ["N", 0.6667, 0.6667, 0.4594], ["N", 0.8333, 1.0, 0.4594], ["N", 0.6667, 0.1667, 0.4594], ["N", 0.8333, 0.5, 0.4594], ["N", 0.0, 0.8333, 0.4594], ["N", 1.0, 0.3333, 0.4594], ["Ga", 0.1667, 0.6667, 0.4189], ["Ga", 0.3333, 1.0, 0.4189], ["Ga", 0.1667, 0.1667, 0.4189], ["Ga", 0.3333, 0.5, 0.4189], ["Ga", 0.5, 0.8333, 0.4189], ["Ga", 0.5, 0.3333, 0.4189], ["Ga", 0.6667, 0.6667, 0.4189], ["Ga", 0.8333, 1.0, 0.4189], ["Ga", 0.6667, 0.1667, 0.4189], ["Ga", 0.8333, 0.5, 0.4189], ["Ga", 0.0, 0.8333, 0.4189], ["Ga", 1.0, 0.3333, 0.4189], ["N", 0.0, 0.5, 0.4057], ["N", 0.1667, 0.8333, 0.4057], ["N", 0.0, 0.0, 0.4057], ["N", 0.1667, 0.3333, 0.4057], ["N", 0.3333, 0.6667, 0.4057], ["N", 0.3333, 0.1667, 0.4057], ["N", 0.5, 0.5, 0.4057], ["N", 0.6667, 0.8333, 0.4057], ["N", 0.5, 0.0, 0.4057], ["N", 0.6667, 0.3333, 0.4057], ["N", 0.8333, 0.6667, 0.4057], ["N", 0.8333, 0.1667, 0.4057], ["Ga", 0.0, 0.5, 0.3652], ["Ga", 0.1667, 0.8333, 0.3652], ["Ga", 0.0, 0.0, 0.3652], ["Ga", 0.1667, 0.3333, 0.3652], ["Ga", 0.3333, 0.6667, 0.3652], ["Ga", 0.3333, 0.1667, 0.3652], ["Ga", 0.5, 0.5, 0.3652], ["Ga", 0.6667, 0.8333, 0.3652], ["Ga", 0.5, 0.0, 0.3652], ["Ga", 0.6667, 0.3333, 0.3652], ["Ga", 0.8333, 0.6667, 0.3652], ["Ga", 0.8333, 0.1667, 0.3652], ["N", 0.1667, 0.6667, 0.352], ["N", 0.3333, 1.0, 0.352], ["N", 0.1667, 0.1667, 0.352], ["N", 0.3333, 0.5, 0.352], ["N", 0.5, 0.8333, 0.352], ["N", 0.5, 0.3333, 0.352], ["N", 0.6667, 0.6667, 0.352], ["N", 0.8333, 1.0, 0.352], ["N", 0.6667, 0.1667, 0.352], ["N", 0.8333, 0.5, 0.352], ["N", 0.0, 0.8333, 0.352], ["N", 1.0, 0.3333, 0.352], ["H", 0.3333, 1.0, 0.3309], ["H", 0.1667, 0.1667, 0.3309], ["H", 0.3333, 0.5, 0.3309], ["H", 0.5, 0.8333, 0.3309], ["H", 0.6667, 0.6667, 0.3309], ["H", 0.6667, 0.1667, 0.3309], ["H", 0.8333, 0.5, 0.3309], ["H", 0.0, 0.8333, 0.3309], ["H", 1.0, 0.3333, 0.3309], ["Ga", 0.0045, 0.4962, 0.9984], ["Ga", 0.1642, 0.8339, 0.0028], ["Ga", 0.9976, 0.9995, 0.0014], ["Ga", 0.1678, 0.3285, 0.0003], ["Ga", 0.3356, 0.671, 0.0016], ["Ga", 0.3328, 0.1625, 0.0021], ["Ga", 0.5002, 0.4946, 0.9994], ["Ga", 0.6624, 0.8275, 0.9997], ["Ga", 0.5002, 0.0014, 0.9987], ["Ga", 0.6669, 0.3307, 0.9988], ["Ga", 0.8308, 0.659, 0.0007], ["Ga", 0.8283, 0.1635, 0.0001], ["N", 0.1658, 0.6656, 0.0136], ["N", 0.3337, 0.9966, 0.0139], ["N", 0.1658, 0.1639, 0.0144], ["N", 0.3345, 0.5013, 0.0125], ["N", 0.501, 0.8364, 0.0133], ["N", 0.5016, 0.3304, 0.0138], ["N", 0.6641, 0.6622, 0.013], ["N", 0.8278, 0.9964, 0.0133], ["N", 0.664, 0.1653, 0.0135], ["N", 0.8369, 0.494, 0.0127], ["N", 0.9962, 0.8303, 0.014], ["N", 0.0, 0.3288, 0.0122], ["Ga", 0.1661, 0.6659, 0.0539], ["Ga", 0.3344, 0.9998, 0.0541], ["Ga", 0.1665, 0.1663, 0.0542], ["Ga", 0.334, 0.5002, 0.0534], ["Ga", 0.5008, 0.8347, 0.0537], ["Ga", 0.5011, 0.3334, 0.0538], ["Ga", 0.6662, 0.6662, 0.0535], ["Ga", 0.8323, 0.9996, 0.0536], ["Ga", 0.6661, 0.1667, 0.0535], ["Ga", 0.8338, 0.4986, 0.0532], ["Ga", 0.9991, 0.8329, 0.0541], ["Ga", 0.9998, 0.3328, 0.0532], ["N", 0.0, 0.5, 0.0669], ["N", 0.1667, 0.8333, 0.0669], ["N", 0.0, 0.0, 0.0669], ["N", 0.1667, 0.3333, 0.0669], ["N", 0.3333, 0.6667, 0.0669], ["N", 0.3333, 0.1667, 0.0669], ["N", 0.5, 0.5, 0.0669], ["N", 0.6667, 0.8333, 0.0669], ["N", 0.5, 0.0, 0.0669], ["N", 0.6667, 0.3333, 0.0669], ["N", 0.8333, 0.6667, 0.0669], ["N", 0.8333, 0.1667, 0.0669], ["Ga", 0.0, 0.5, 0.1074], ["Ga", 0.1667, 0.8333, 0.1074], ["Ga", 0.0, 0.0, 0.1074], ["Ga", 0.1667, 0.3333, 0.1074], ["Ga", 0.3333, 0.6667, 0.1074], ["Ga", 0.3333, 0.1667, 0.1074], ["Ga", 0.5, 0.5, 0.1074], ["Ga", 0.6667, 0.8333, 0.1074], ["Ga", 0.5, 0.0, 0.1074], ["Ga", 0.6667, 0.3333, 0.1074], ["Ga", 0.8333, 0.6667, 0.1074], ["Ga", 0.8333, 0.1667, 0.1074], ["N", 0.1667, 0.6667, 0.1206], ["N", 0.3333, 1.0, 0.1206], ["N", 0.1667, 0.1667, 0.1206], ["N", 0.3333, 0.5, 0.1206], ["N", 0.5, 0.8333, 0.1206], ["N", 0.5, 0.3333, 0.1206], ["N", 0.6667, 0.6667, 0.1206], ["N", 0.8333, 1.0, 0.1206], ["N", 0.6667, 0.1667, 0.1206], ["N", 0.8333, 0.5, 0.1206], ["N", 0.0, 0.8333, 0.1206], ["N", 1.0, 0.3333, 0.1206], ["Ga", 0.1667, 0.6667, 0.1611], ["Ga", 0.3333, 1.0, 0.1611], ["Ga", 0.1667, 0.1667, 0.1611], ["Ga", 0.3333, 0.5, 0.1611], ["Ga", 0.5, 0.8333, 0.1611], ["Ga", 0.5, 0.3333, 0.1611], ["Ga", 0.6667, 0.6667, 0.1611], ["Ga", 0.8333, 1.0, 0.1611], ["Ga", 0.6667, 0.1667, 0.1611], ["Ga", 0.8333, 0.5, 0.1611], ["Ga", 0.0, 0.8333, 0.1611], ["Ga", 1.0, 0.3333, 0.1611], ["N", 0.0, 0.5, 0.1743], ["N", 0.1667, 0.8333, 0.1743], ["N", 0.0, 0.0, 0.1743], ["N", 0.1667, 0.3333, 0.1743], ["N", 0.3333, 0.6667, 0.1743], ["N", 0.3333, 0.1667, 0.1743], ["N", 0.5, 0.5, 0.1743], ["N", 0.6667, 0.8333, 0.1743], ["N", 0.5, 0.0, 0.1743], ["N", 0.6667, 0.3333, 0.1743], ["N", 0.8333, 0.6667, 0.1743], ["N", 0.8333, 0.1667, 0.1743], ["Ga", 0.0, 0.5, 0.2147], ["Ga", 0.1667, 0.8333, 0.2147], ["Ga", 0.0, 0.0, 0.2147], ["Ga", 0.1667, 0.3333, 0.2147], ["Ga", 0.3333, 0.6667, 0.2147], ["Ga", 0.3333, 0.1667, 0.2147], ["Ga", 0.5, 0.5, 0.2147], ["Ga", 0.6667, 0.8333, 0.2147], ["Ga", 0.5, 0.0, 0.2147], ["Ga", 0.6667, 0.3333, 0.2147], ["Ga", 0.8333, 0.6667, 0.2147], ["Ga", 0.8333, 0.1667, 0.2147], ["N", 0.1667, 0.6667, 0.228], ["N", 0.3333, 1.0, 0.228], ["N", 0.1667, 0.1667, 0.228], ["N", 0.3333, 0.5, 0.228], ["N", 0.5, 0.8333, 0.228], ["N", 0.5, 0.3333, 0.228], ["N", 0.6667, 0.6667, 0.228], ["N", 0.8333, 1.0, 0.228], ["N", 0.6667, 0.1667, 0.228], ["N", 0.8333, 0.5, 0.228], ["N", 0.0, 0.8333, 0.228], ["N", 1.0, 0.3333, 0.228], ["H", 0.3333, 1.0, 0.2491], ["H", 0.1667, 0.1667, 0.2491], ["H", 0.3333, 0.5, 0.2491], ["H", 0.5, 0.8333, 0.2491], ["H", 0.6667, 0.6667, 0.2491], ["H", 0.6667, 0.1667, 0.2491], ["H", 0.8333, 0.5, 0.2491], ["H", 0.0, 0.8333, 0.2491], ["H", 1.0, 0.3333, 0.2491], ["O", 0.1665, 0.0884, 0.7833], ["O", 0.1912, 0.4347, 0.7228], ["Zn", 0.3876, 0.8456, 0.6851], ["O", 0.1776, 0.8815, 0.7561], ["O", 0.0027, 0.2916, 0.7701], ["O", 0.7141, 0.8071, 0.7134], ["Al", 0.1559, 0.5377, 0.6999], ["Al", 0.637, 0.4699, 0.7068], ["Al", 0.1086, 0.8078, 0.8995], ["O", 0.6497, 0.514, 0.9048], ["O", 0.858, 0.9754, 0.8148], ["O", 0.5317, 0.5307, 0.6199], ["O", 0.2832, 0.4165, 0.7731], ["Al", 0.7239, 0.628, 0.7922], ["Zn", 0.2179, 0.4808, 0.9433], ["O", 0.0704, 0.5186, 0.9612], ["Zn", 0.1876, 0.9273, 0.796], ["Al", 0.9784, 0.3539, 0.8322], ["O", 0.6765, 0.3249, 0.9601], ["Al", 0.2783, 0.4721, 0.8462], ["O", 0.2981, 0.9481, 0.6727], ["O", 0.7385, 0.0091, 0.7627], ["Al", 0.8288, 0.1926, 0.7578], ["O", 0.6496, 0.3182, 0.7131], ["O", 0.5028, 0.0293, 0.9601], ["Al", 0.1486, 0.4405, 0.7569], ["O", 0.83, 0.2165, 0.7212], ["O", 0.1897, 0.6146, 0.7665], ["Zn", 0.2253, 0.1644, 0.6907], ["O", 0.39, 0.5796, 0.9225], ["Zn", 0.1349, 0.2326, 0.7961], ["O", 0.2298, 0.5477, 0.8726], ["O", 0.2653, 0.2947, 0.6626], ["Zn", 0.9164, 0.8636, 0.8339], ["Zn", 0.8631, 0.944, 0.7762], ["O", 0.82, 0.8155, 0.8682], ["Al", 0.1746, 0.4936, 0.6319], ["O", 0.1751, 0.8306, 0.616], ["Al", 0.1609, 0.1693, 0.6355], ["O", 0.7971, 0.1485, 0.9622], ["Zn", 0.9694, 0.8222, 0.9512], ["O", 0.0496, 0.5326, 0.8201], ["Al", 0.6647, 0.1713, 0.9458], ["O", 0.1589, 0.332, 0.6182], ["Al", 0.5634, 0.9006, 0.7727], ["O", 0.6878, 0.0346, 0.861], ["Zn", 0.6734, 0.2489, 0.8039], ["O", 0.2944, 0.1491, 0.6178], ["O", 0.3351, 0.5956, 0.8169], ["Zn", 0.3319, 0.0106, 0.9434], ["Al", 0.2089, 0.6395, 0.803], ["O", 0.5087, 0.485, 0.7254], ["O", 0.6177, 0.479, 0.6706], ["O", 0.4173, 0.453, 0.858], ["O", 0.8688, 0.6564, 0.6164], ["O", 0.6894, 0.2233, 0.7667], ["Al", 0.6407, 0.861, 0.6883], ["O", 0.8056, 0.9817, 0.9101], ["Zn", 0.6757, 0.492, 0.9433], ["Al", 0.1419, 0.0196, 0.7482], ["Al", 0.1161, 0.8898, 0.6757], ["O", 0.6904, 0.344, 0.6179], ["Al", 0.2667, 0.7896, 0.7473], ["O", 0.5513, 0.5201, 0.7987], ["O", 0.5169, 0.8495, 0.9103], ["O", 0.0752, 0.0822, 0.8843], ["Al", 0.6666, 0.9976, 0.8966], ["O", 0.3422, 0.7104, 0.9623], ["Zn", 0.2727, 0.9791, 0.8528], ["Zn", 0.706, 0.5156, 0.6353], ["Al", 0.7485, 0.0369, 0.8268], ["O", 0.4944, 0.4568, 0.9619], ["Al", 0.4257, 0.5622, 0.7898], ["Al", 0.8211, 0.9981, 0.6305], ["Zn", 0.4905, 0.3369, 0.8469], ["O", 0.1011, 0.8803, 0.8321], ["O", 0.1276, 0.3307, 0.8297], ["O", 0.9629, 0.8208, 0.912], ["Al", 0.0298, 0.6781, 0.6292], ["O", 0.3348, 0.2878, 0.9139], ["O", 0.6266, 0.2864, 0.8386], ["Zn", 0.5888, 0.6697, 0.7397], ["Zn", 0.5088, 0.6992, 0.6338], ["Al", 0.8072, 0.3382, 0.7007], ["Zn", 0.0011, 0.6697, 0.834], ["Zn", 0.8202, 0.9948, 0.9491], ["Zn", 0.3461, 0.7274, 0.8899], ["O", 0.173, 0.7028, 0.9149], ["Al", 0.246, 0.14, 0.8923], ["O", 0.4903, 0.7486, 0.6706], ["O", 0.9904, 0.0456, 0.6173], ["O", 0.503, 0.7175, 0.7698], ["O", 0.9738, 0.4836, 0.7048], ["Zn", 0.803, 0.6526, 0.8858], ["O", 0.6698, 0.1518, 0.9095], ["Zn", 0.9674, 0.6493, 0.701], ["O", 0.3341, 0.8545, 0.8638], ["O", 0.8295, 0.215, 0.8171], ["O", 0.8322, 0.6425, 0.9633], ["O", 0.1807, 0.5183, 0.6662], ["Zn", 0.3209, 0.3608, 0.7339], ["O", 0.5221, 0.0542, 0.6209], ["O", 0.9988, 0.6718, 0.8749], ["Al", 0.6895, 0.1995, 0.6335], ["O", 0.3275, 0.6354, 0.6166], ["O", 0.5865, 0.9825, 0.7006], ["Zn", 0.7924, 0.1163, 0.6875], ["O", 0.8029, 0.1433, 0.6181], ["O", 0.0391, 0.527, 0.6177], ["O", 0.3433, 0.1643, 0.862], ["O", 0.2442, 0.7161, 0.7133], ["Zn", 0.443, 0.4213, 0.6533], ["O", 0.2829, 0.8187, 0.8044], ["O", 0.5857, 0.9458, 0.8087], ["O", 0.8421, 0.665, 0.8175], ["O", 0.7718, 0.7327, 0.7634], ["Zn", 0.5792, 0.1115, 0.7309], ["O", 0.0325, 0.8512, 0.7083], ["Zn", 0.0521, 0.5294, 0.881], ["Al", 0.178, 0.6923, 0.9507], ["O", 0.6393, 0.8168, 0.9613], ["O", 0.4461, 0.9246, 0.7521], ["Al", 0.491, 0.745, 0.9398], ["O", 0.9764, 0.9869, 0.964], ["O", 0.2571, 0.1646, 0.7277], ["O", 0.788, 0.9737, 0.6661], ["O", 0.1611, 0.8322, 0.9633], ["O", 0.6839, 0.844, 0.6164], ["Zn", 0.4609, 0.4807, 0.8979], ["Al", 0.3405, 0.307, 0.9495], ["Al", 0.8649, 0.8013, 0.7262], ["O", 0.1086, 0.0334, 0.6627], ["O", 0.9656, 0.9678, 0.7437], ["O", 0.7955, 0.617, 0.7171], ["O", 0.7639, 0.2542, 0.6671], ["Al", 0.9205, 0.9409, 0.8931], ["O", 0.2438, 0.984, 0.9072], ["O", 0.1994, 0.3255, 0.9626], ["Zn", 0.7154, 0.2372, 0.8689], ["Zn", 0.433, 0.8752, 0.832], ["Zn", 0.3323, 0.0034, 0.6342], ["O", 0.3239, 0.1556, 0.9642], ["O", 0.0258, 0.716, 0.6633], ["O", 0.9156, 0.3593, 0.8656]]}, "structure_after_r2scan": {"lattice_angstrom": [[9.567, 5.524, 0.0], [-9.567, 5.524, 0.0], [0.0, 0.0, 48.376]], "sites_fractional": [["Ga", 0.0025, 0.5021, 0.5792], ["Ga", 0.1713, 0.8375, 0.5783], ["Ga", 0.001, 0.0056, 0.5797], ["Ga", 0.1675, 0.3338, 0.5798], ["Ga", 0.3325, 0.6662, 0.5793], ["Ga", 0.3317, 0.1679, 0.5805], ["Ga", 0.5012, 0.5022, 0.5818], ["Ga", 0.6683, 0.8337, 0.5785], ["Ga", 0.5053, 0.0078, 0.5823], ["Ga", 0.67, 0.3367, 0.5799], ["Ga", 0.8377, 0.669, 0.5793], ["Ga", 0.8329, 0.167, 0.5795], ["N", 0.1683, 0.6684, 0.5656], ["N", 0.3391, 0.0049, 0.5671], ["N", 0.1673, 0.1689, 0.5662], ["N", 0.3357, 0.4996, 0.5665], ["N", 0.5003, 0.8375, 0.5679], ["N", 0.5008, 0.3352, 0.568], ["N", 0.6687, 0.6662, 0.5668], ["N", 0.8338, 0.002, 0.5659], ["N", 0.6685, 0.1695, 0.5666], ["N", 0.8363, 0.5013, 0.566], ["N", 0.0024, 0.8392, 0.5668], ["N", 0.9998, 0.3337, 0.5671], ["Ga", 0.167, 0.6667, 0.5259], ["Ga", 0.335, 0.0012, 0.5267], ["Ga", 0.1669, 0.1671, 0.5262], ["Ga", 0.334, 0.4996, 0.5265], ["Ga", 0.4996, 0.8346, 0.527], ["Ga", 0.5, 0.3339, 0.5271], ["Ga", 0.6666, 0.6659, 0.5265], ["Ga", 0.8337, 0.0005, 0.526], ["Ga", 0.6665, 0.1668, 0.5265], ["Ga", 0.8337, 0.4999, 0.5261], ["Ga", 0.0001, 0.8343, 0.5264], ["Ga", 1.0, 0.3333, 0.5265], ["N", 0.0, 0.5, 0.5131], ["N", 0.1667, 0.8333, 0.5131], ["N", 0.0, 0.0, 0.5131], ["N", 0.1667, 0.3333, 0.5131], ["N", 0.3333, 0.6667, 0.5131], ["N", 0.3333, 0.1667, 0.5131], ["N", 0.5, 0.5, 0.5131], ["N", 0.6667, 0.8333, 0.5131], ["N", 0.5, 0.0, 0.5131], ["N", 0.6667, 0.3333, 0.5131], ["N", 0.8333, 0.6667, 0.5131], ["N", 0.8333, 0.1667, 0.5131], ["Ga", 0.0, 0.5, 0.4726], ["Ga", 0.1667, 0.8333, 0.4726], ["Ga", 0.0, 0.0, 0.4726], ["Ga", 0.1667, 0.3333, 0.4726], ["Ga", 0.3333, 0.6667, 0.4726], ["Ga", 0.3333, 0.1667, 0.4726], ["Ga", 0.5, 0.5, 0.4726], ["Ga", 0.6667, 0.8333, 0.4726], ["Ga", 0.5, 0.0, 0.4726], ["Ga", 0.6667, 0.3333, 0.4726], ["Ga", 0.8333, 0.6667, 0.4726], ["Ga", 0.8333, 0.1667, 0.4726], ["N", 0.1667, 0.6667, 0.4594], ["N", 0.3333, 1.0, 0.4594], ["N", 0.1667, 0.1667, 0.4594], ["N", 0.3333, 0.5, 0.4594], ["N", 0.5, 0.8333, 0.4594], ["N", 0.5, 0.3333, 0.4594], ["N", 0.6667, 0.6667, 0.4594], ["N", 0.8333, 1.0, 0.4594], ["N", 0.6667, 0.1667, 0.4594], ["N", 0.8333, 0.5, 0.4594], ["N", 0.0, 0.8333, 0.4594], ["N", 1.0, 0.3333, 0.4594], ["Ga", 0.1667, 0.6667, 0.4189], ["Ga", 0.3333, 1.0, 0.4189], ["Ga", 0.1667, 0.1667, 0.4189], ["Ga", 0.3333, 0.5, 0.4189], ["Ga", 0.5, 0.8333, 0.4189], ["Ga", 0.5, 0.3333, 0.4189], ["Ga", 0.6667, 0.6667, 0.4189], ["Ga", 0.8333, 1.0, 0.4189], ["Ga", 0.6667, 0.1667, 0.4189], ["Ga", 0.8333, 0.5, 0.4189], ["Ga", 0.0, 0.8333, 0.4189], ["Ga", 1.0, 0.3333, 0.4189], ["N", 0.0, 0.5, 0.4057], ["N", 0.1667, 0.8333, 0.4057], ["N", 0.0, 0.0, 0.4057], ["N", 0.1667, 0.3333, 0.4057], ["N", 0.3333, 0.6667, 0.4057], ["N", 0.3333, 0.1667, 0.4057], ["N", 0.5, 0.5, 0.4057], ["N", 0.6667, 0.8333, 0.4057], ["N", 0.5, 0.0, 0.4057], ["N", 0.6667, 0.3333, 0.4057], ["N", 0.8333, 0.6667, 0.4057], ["N", 0.8333, 0.1667, 0.4057], ["Ga", 0.0, 0.5, 0.3652], ["Ga", 0.1667, 0.8333, 0.3652], ["Ga", 0.0, 0.0, 0.3652], ["Ga", 0.1667, 0.3333, 0.3652], ["Ga", 0.3333, 0.6667, 0.3652], ["Ga", 0.3333, 0.1667, 0.3652], ["Ga", 0.5, 0.5, 0.3652], ["Ga", 0.6667, 0.8333, 0.3652], ["Ga", 0.5, 0.0, 0.3652], ["Ga", 0.6667, 0.3333, 0.3652], ["Ga", 0.8333, 0.6667, 0.3652], ["Ga", 0.8333, 0.1667, 0.3652], ["N", 0.1667, 0.6667, 0.352], ["N", 0.3333, 1.0, 0.352], ["N", 0.1667, 0.1667, 0.352], ["N", 0.3333, 0.5, 0.352], ["N", 0.5, 0.8333, 0.352], ["N", 0.5, 0.3333, 0.352], ["N", 0.6667, 0.6667, 0.352], ["N", 0.8333, 1.0, 0.352], ["N", 0.6667, 0.1667, 0.352], ["N", 0.8333, 0.5, 0.352], ["N", 0.0, 0.8333, 0.352], ["N", 1.0, 0.3333, 0.352], ["H", 0.3333, 1.0, 0.3309], ["H", 0.1667, 0.1667, 0.3309], ["H", 0.3333, 0.5, 0.3309], ["H", 0.5, 0.8333, 0.3309], ["H", 0.6667, 0.6667, 0.3309], ["H", 0.6667, 0.1667, 0.3309], ["H", 0.8333, 0.5, 0.3309], ["H", 0.0, 0.8333, 0.3309], ["H", 1.0, 0.3333, 0.3309], ["Ga", 0.0038, 0.4965, 0.9984], ["Ga", 0.1635, 0.8346, 0.0026], ["Ga", 0.9968, 0.0004, 0.0012], ["Ga", 0.1671, 0.3291, 0.0001], ["Ga", 0.335, 0.6717, 0.0015], ["Ga", 0.3324, 0.163, 0.0018], ["Ga", 0.4994, 0.495, 0.9993], ["Ga", 0.6615, 0.8276, 0.9996], ["Ga", 0.4993, 0.0021, 0.9986], ["Ga", 0.6663, 0.3314, 0.9987], ["Ga", 0.8299, 0.6594, 0.0005], ["Ga", 0.827, 0.1638, 1.0], ["N", 0.1653, 0.6662, 0.0135], ["N", 0.333, 0.9973, 0.0138], ["N", 0.1656, 0.1646, 0.0142], ["N", 0.3338, 0.5019, 0.0125], ["N", 0.5005, 0.8371, 0.0133], ["N", 0.501, 0.3309, 0.0137], ["N", 0.6635, 0.6625, 0.013], ["N", 0.827, 0.9969, 0.0133], ["N", 0.6632, 0.1661, 0.0135], ["N", 0.8363, 0.4946, 0.0126], ["N", 0.9954, 0.831, 0.0138], ["N", 0.9994, 0.3291, 0.0121], ["Ga", 0.166, 0.666, 0.0539], ["Ga", 0.3343, 0.0, 0.054], ["Ga", 0.1665, 0.1665, 0.0541], ["Ga", 0.334, 0.5003, 0.0533], ["Ga", 0.5008, 0.8349, 0.0536], ["Ga", 0.5011, 0.3334, 0.0536], ["Ga", 0.6661, 0.6662, 0.0534], ["Ga", 0.832, 0.9996, 0.0535], ["Ga", 0.6659, 0.1668, 0.0534], ["Ga", 0.8337, 0.4986, 0.0531], ["Ga", 0.9989, 0.833, 0.054], ["Ga", 0.9997, 0.3328, 0.0531], ["N", 0.0, 0.5, 0.0669], ["N", 0.1667, 0.8333, 0.0669], ["N", 0.0, 0.0, 0.0669], ["N", 0.1667, 0.3333, 0.0669], ["N", 0.3333, 0.6667, 0.0669], ["N", 0.3333, 0.1667, 0.0669], ["N", 0.5, 0.5, 0.0669], ["N", 0.6667, 0.8333, 0.0669], ["N", 0.5, 0.0, 0.0669], ["N", 0.6667, 0.3333, 0.0669], ["N", 0.8333, 0.6667, 0.0669], ["N", 0.8333, 0.1667, 0.0669], ["Ga", 0.0, 0.5, 0.1074], ["Ga", 0.1667, 0.8333, 0.1074], ["Ga", 0.0, 0.0, 0.1074], ["Ga", 0.1667, 0.3333, 0.1074], ["Ga", 0.3333, 0.6667, 0.1074], ["Ga", 0.3333, 0.1667, 0.1074], ["Ga", 0.5, 0.5, 0.1074], ["Ga", 0.6667, 0.8333, 0.1074], ["Ga", 0.5, 0.0, 0.1074], ["Ga", 0.6667, 0.3333, 0.1074], ["Ga", 0.8333, 0.6667, 0.1074], ["Ga", 0.8333, 0.1667, 0.1074], ["N", 0.1667, 0.6667, 0.1206], ["N", 0.3333, 1.0, 0.1206], ["N", 0.1667, 0.1667, 0.1206], ["N", 0.3333, 0.5, 0.1206], ["N", 0.5, 0.8333, 0.1206], ["N", 0.5, 0.3333, 0.1206], ["N", 0.6667, 0.6667, 0.1206], ["N", 0.8333, 1.0, 0.1206], ["N", 0.6667, 0.1667, 0.1206], ["N", 0.8333, 0.5, 0.1206], ["N", 0.0, 0.8333, 0.1206], ["N", 1.0, 0.3333, 0.1206], ["Ga", 0.1667, 0.6667, 0.1611], ["Ga", 0.3333, 1.0, 0.1611], ["Ga", 0.1667, 0.1667, 0.1611], ["Ga", 0.3333, 0.5, 0.1611], ["Ga", 0.5, 0.8333, 0.1611], ["Ga", 0.5, 0.3333, 0.1611], ["Ga", 0.6667, 0.6667, 0.1611], ["Ga", 0.8333, 1.0, 0.1611], ["Ga", 0.6667, 0.1667, 0.1611], ["Ga", 0.8333, 0.5, 0.1611], ["Ga", 0.0, 0.8333, 0.1611], ["Ga", 1.0, 0.3333, 0.1611], ["N", 0.0, 0.5, 0.1743], ["N", 0.1667, 0.8333, 0.1743], ["N", 0.0, 0.0, 0.1743], ["N", 0.1667, 0.3333, 0.1743], ["N", 0.3333, 0.6667, 0.1743], ["N", 0.3333, 0.1667, 0.1743], ["N", 0.5, 0.5, 0.1743], ["N", 0.6667, 0.8333, 0.1743], ["N", 0.5, 0.0, 0.1743], ["N", 0.6667, 0.3333, 0.1743], ["N", 0.8333, 0.6667, 0.1743], ["N", 0.8333, 0.1667, 0.1743], ["Ga", 0.0, 0.5, 0.2147], ["Ga", 0.1667, 0.8333, 0.2147], ["Ga", 0.0, 0.0, 0.2147], ["Ga", 0.1667, 0.3333, 0.2147], ["Ga", 0.3333, 0.6667, 0.2147], ["Ga", 0.3333, 0.1667, 0.2147], ["Ga", 0.5, 0.5, 0.2147], ["Ga", 0.6667, 0.8333, 0.2147], ["Ga", 0.5, 0.0, 0.2147], ["Ga", 0.6667, 0.3333, 0.2147], ["Ga", 0.8333, 0.6667, 0.2147], ["Ga", 0.8333, 0.1667, 0.2147], ["N", 0.1667, 0.6667, 0.228], ["N", 0.3333, 1.0, 0.228], ["N", 0.1667, 0.1667, 0.228], ["N", 0.3333, 0.5, 0.228], ["N", 0.5, 0.8333, 0.228], ["N", 0.5, 0.3333, 0.228], ["N", 0.6667, 0.6667, 0.228], ["N", 0.8333, 1.0, 0.228], ["N", 0.6667, 0.1667, 0.228], ["N", 0.8333, 0.5, 0.228], ["N", 0.0, 0.8333, 0.228], ["N", 1.0, 0.3333, 0.228], ["H", 0.3333, 1.0, 0.2491], ["H", 0.1667, 0.1667, 0.2491], ["H", 0.3333, 0.5, 0.2491], ["H", 0.5, 0.8333, 0.2491], ["H", 0.6667, 0.6667, 0.2491], ["H", 0.6667, 0.1667, 0.2491], ["H", 0.8333, 0.5, 0.2491], ["H", 0.0, 0.8333, 0.2491], ["H", 1.0, 0.3333, 0.2491], ["O", 0.1674, 0.0903, 0.7849], ["O", 0.1889, 0.4324, 0.7231], ["Zn", 0.3837, 0.8395, 0.6855], ["O", 0.1755, 0.8816, 0.7571], ["O", 0.9986, 0.2867, 0.7701], ["O", 0.7121, 0.8026, 0.7135], ["Al", 0.1525, 0.5343, 0.7002], ["Al", 0.633, 0.4657, 0.7073], ["Al", 0.1033, 0.8068, 0.8996], ["O", 0.6468, 0.5184, 0.9047], ["O", 0.8601, 0.9808, 0.8148], ["O", 0.5282, 0.5246, 0.6202], ["O", 0.2797, 0.4161, 0.7738], ["Al", 0.7212, 0.6287, 0.7934], ["Zn", 0.2134, 0.4794, 0.9426], ["O", 0.0687, 0.5191, 0.9612], ["Zn", 0.1883, 0.9283, 0.7974], ["Al", 0.9719, 0.3529, 0.8327], ["O", 0.6743, 0.3258, 0.9601], ["Al", 0.2722, 0.4709, 0.8465], ["O", 0.295, 0.9425, 0.6728], ["O", 0.7326, 0.0047, 0.7625], ["Al", 0.8241, 0.1884, 0.758], ["O", 0.6444, 0.3129, 0.7131], ["O", 0.4998, 0.0305, 0.9601], ["Al", 0.1444, 0.4372, 0.7572], ["O", 0.8246, 0.2118, 0.7214], ["O", 0.1831, 0.611, 0.7666], ["Zn", 0.2101, 0.1588, 0.6916], ["O", 0.3854, 0.5814, 0.922], ["Zn", 0.1242, 0.228, 0.7966], ["O", 0.2233, 0.5449, 0.873], ["O", 0.2592, 0.2905, 0.6632], ["Zn", 0.9266, 0.876, 0.8341], ["Zn", 0.8528, 0.9358, 0.7764], ["O", 0.8212, 0.8202, 0.8676], ["Al", 0.1746, 0.4929, 0.6322], ["O", 0.1724, 0.8286, 0.616], ["Al", 0.1591, 0.1663, 0.6358], ["O", 0.7924, 0.147, 0.9623], ["Zn", 0.9674, 0.8237, 0.9511], ["O", 0.0428, 0.5309, 0.8203], ["Al", 0.6613, 0.1717, 0.9457], ["O", 0.1588, 0.3315, 0.6183], ["Al", 0.5582, 0.8965, 0.7728], ["O", 0.6861, 0.035, 0.8611], ["Zn", 0.6687, 0.2476, 0.8038], ["O", 0.2922, 0.1469, 0.6178], ["O", 0.331, 0.5967, 0.8175], ["Zn", 0.3294, 0.011, 0.9427], ["Al", 0.2014, 0.6354, 0.803], ["O", 0.5051, 0.481, 0.7259], ["O", 0.6137, 0.4762, 0.671], ["O", 0.4125, 0.4537, 0.858], ["O", 0.8665, 0.6527, 0.6165], ["O", 0.685, 0.2193, 0.7668], ["Al", 0.637, 0.8542, 0.6884], ["O", 0.8031, 0.9834, 0.91], ["Zn", 0.6731, 0.4934, 0.943], ["Al", 0.1396, 0.0201, 0.7501], ["Al", 0.1135, 0.8857, 0.6759], ["O", 0.6897, 0.3413, 0.618], ["Al", 0.261, 0.7871, 0.7475], ["O", 0.549, 0.5211, 0.8008], ["O", 0.5155, 0.8503, 0.9108], ["O", 0.0738, 0.0863, 0.8845], ["Al", 0.6631, 0.9987, 0.8966], ["O", 0.3404, 0.711, 0.9624], ["Zn", 0.2833, 0.9798, 0.8544], ["Zn", 0.7029, 0.5125, 0.6358], ["Al", 0.7453, 0.0359, 0.8269], ["O", 0.4914, 0.4576, 0.9619], ["Al", 0.4222, 0.5605, 0.7907], ["Al", 0.8193, 0.9954, 0.6308], ["Zn", 0.4876, 0.34, 0.8463], ["O", 0.1078, 0.8852, 0.8343], ["O", 0.1218, 0.331, 0.8299], ["O", 0.9602, 0.8243, 0.9119], ["Al", 0.0281, 0.6756, 0.6294], ["O", 0.3334, 0.2884, 0.9137], ["O", 0.625, 0.2917, 0.8382], ["Zn", 0.5845, 0.6663, 0.7398], ["Zn", 0.5083, 0.6953, 0.6341], ["Al", 0.8027, 0.3338, 0.7009], ["Zn", 0.0021, 0.674, 0.8346], ["Zn", 0.8178, 0.9951, 0.9489], ["Zn", 0.3443, 0.7222, 0.8906], ["O", 0.1691, 0.7032, 0.9151], ["Al", 0.2446, 0.1416, 0.8919], ["O", 0.4865, 0.7404, 0.6709], ["O", 0.989, 0.0448, 0.6173], ["O", 0.4976, 0.7132, 0.7701], ["O", 0.9701, 0.4784, 0.7047], ["Zn", 0.8, 0.6563, 0.8855], ["O", 0.6647, 0.1518, 0.9095], ["Zn", 0.9632, 0.6443, 0.7011], ["O", 0.3423, 0.8533, 0.8645], ["O", 0.824, 0.2139, 0.8173], ["O", 0.8302, 0.6435, 0.9631], ["O", 0.1802, 0.519, 0.6664], ["Zn", 0.3179, 0.3585, 0.7349], ["O", 0.5197, 0.0523, 0.6207], ["O", 0.9929, 0.6705, 0.8755], ["Al", 0.6869, 0.1961, 0.6338], ["O", 0.3272, 0.6338, 0.6166], ["O", 0.5814, 0.9743, 0.7007], ["Zn", 0.7868, 0.1095, 0.688], ["O", 0.8, 0.1398, 0.6181], ["O", 0.039, 0.5256, 0.6176], ["O", 0.3449, 0.1658, 0.8622], ["O", 0.2391, 0.7126, 0.7136], ["Zn", 0.4379, 0.4179, 0.6544], ["O", 0.2774, 0.8138, 0.805], ["O", 0.583, 0.9396, 0.8089], ["O", 0.8502, 0.6773, 0.8166], ["O", 0.7629, 0.726, 0.7637], ["Zn", 0.5751, 0.1059, 0.7309], ["O", 0.0259, 0.8447, 0.7079], ["Zn", 0.0467, 0.5286, 0.8812], ["Al", 0.1761, 0.6928, 0.9508], ["O", 0.637, 0.815, 0.9614], ["O", 0.4408, 0.9204, 0.7522], ["Al", 0.4886, 0.7447, 0.9399], ["O", 0.9748, 0.9887, 0.9639], ["O", 0.2471, 0.1624, 0.7284], ["O", 0.7834, 0.9686, 0.6662], ["O", 0.1595, 0.8328, 0.9633], ["O", 0.6829, 0.8413, 0.6164], ["Zn", 0.4571, 0.4821, 0.8977], ["Al", 0.3382, 0.3074, 0.9492], ["Al", 0.8618, 0.7958, 0.7267], ["O", 0.1048, 0.0288, 0.6626], ["O", 0.9625, 0.9593, 0.745], ["O", 0.7921, 0.6109, 0.7178], ["O", 0.7597, 0.2488, 0.6674], ["Al", 0.9189, 0.9443, 0.8929], ["O", 0.2411, 0.9834, 0.9064], ["O", 0.1974, 0.3263, 0.9624], ["Zn", 0.7102, 0.2361, 0.8683], ["Zn", 0.4281, 0.8556, 0.8318], ["Zn", 0.3307, 0.0021, 0.6347], ["O", 0.3222, 0.1561, 0.9639], ["O", 0.0236, 0.7118, 0.6635], ["O", 0.9106, 0.3574, 0.8662]]}, "definitions": "The barrier for holes is the channel's valence edge less the insulator's, and that for electrons is the insulator's conduction edge less the channel's. By our own rule, the glass's valence edge passes over one filled level for every 20 anions, which in oxides usually puts it 0.2 to 0.7 eV under the highest, and with nitrogen can put it further. Its conduction edge passes over up to as many empty levels that are spread over fewer than ten atoms.", "run_times": ["r²SCAN and HSE06 on the channel's crystal (4 atoms): 11 s on 16 vCPUs (Intel Xeon).", "melt, quench and vibrations of the glass with PET-MAD, 6 runs (135 atoms): 1,698 to 4,208 s each on 4 vCPUs (AMD EPYC, Intel Xeon).", "r²SCAN relaxation of the glass in the DFT code, 6 runs (135 atoms): 118 to 865 s each on 16 vCPUs (AMD EPYC, Intel Xeon).", "levels of the glass in the DFT code, once with HSE06 and twice with dielectric-dependent PBE0, 6 runs (135 atoms): 339 to 530 s each on 16 vCPUs (AMD EPYC).", "melt and quench of the insulator on the channel with PET-MAD, 10 runs (312 atoms): 685 to 1,460 s each on 16 vCPUs (AMD EPYC, Intel Xeon).", "r²SCAN relaxation of the stack in the DFT code, 10 runs (402 atoms): 312 to 568 s each on 16 vCPUs (AMD EPYC, Intel Xeon)."]}